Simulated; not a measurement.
{"material": "GaN/In₀.₁₈₇₅Ga₀.₈₁₂₅N on GaN(10−10)", "family": "junctions of wurtzite nitrides and oxides", "design": {"substrate": "GaN", "face": "10-10", "first": "GaN", "second": "In0.1875Ga0.8125N"}, "junction": "GaN/In₀.₁₈₇₅Ga₀.₈₁₂₅N on GaN(10−10)", "substrate": "GaN", "face": "10-10", "method": "VASP 6.6.1, with our DFT code for larger cells. Each layer is strained to the substrate's lattice and relaxed in r²SCAN+rVV10. Its band edges are HSE06's, plus the shift that spin–orbit coupling gives the valence edge in r²SCAN. A superlattice of the two, relaxed in r²SCAN, lines them up. An alloy's conduction edge is the centre of its lowest unfolded valley. For the second layer, our DFT code then relaxed the small cell and several random ones of 256 atoms in r²SCAN+rVV10, under the same strain, and calculated their levels in HSE06. The random cells' mean edges take the place of the small cell's. They are lined up with that cell by the mean potential at their atoms. The two programs' energies are matched at the small cell's highest filled and lowest empty levels, and our DFT code's unfolded weights are scaled to match VASP's in the small cell. The superlattice, the spin–orbit shift and the structures that are shown are the small cell's.", "check_against_measurements": {"summary": "Against ten measured wurtzite junctions, all with GaN or ZnO as one side, changes in the barrier for holes were worse than predicting none. That comes from ScAlN on GaN, which missed a second-hand value (Jin et al., 2020, as quoted by Lonergan et al., 2026) by 0.79 eV. Our DFT code gives the same barrier within 0.01, and the cause is unchecked. Scandium was left out of these rules after that was seen. The other nine missed by 0.07 on average, where their measured barriers average only 0.11 and none is over 0.25, so they miss the bar too. Of four barriers for electrons, two came out at about half the measured value, and one at over twice it. Larger barriers are unchecked, and the gaps weren't scored.", "properties": {"barrier for electrons": {"bar": "missed, with only four measured junctions against the six needed, which were 0.18 eV off on barriers that average 0.33", "least_change_taken_as_resolved": "0.35 eV"}, "barrier for holes": {"bar": "missed, with an error in a change of 0.25 eV, or 0.09 without one junction with scandium, where predicting no change has 0.17 and the bar is half of that", "least_change_taken_as_resolved": "0.35 eV"}}, "failed": {"barrier for holes, counting one junction with scandium, which was then left out of the family": "an error in a change of 0.25 eV, against a bar of 0.09 and 0.17 for predicting no change"}}, "limits": "The atoms are at rest and the interfaces abrupt. Each layer is taken as coherent and uniform, whether or not it could be grown so. This method's gaps are mostly too small, by up to about 0.3 eV in cubic III–V compounds, 0.5 in cubic II–VI ones and 0.9 in ZnO, so it can close a narrow gap that is really open. In the second layer, the small cell lines indium up in a chain, which tends to lift and split its top valence levels. That is why the edges are from larger cells. The splitting and the structures that are shown, the superlattice's too, have the chain, and aren't the random alloy's. The random cells' standard errors are only from the scatter between them, and their edges aren't known to have converged with their size. The check against measurements was made without the larger cells, so it doesn't test that step.", "definition": "A barrier is the step in energy that a carrier meets in passing from the first layer into the second, as the mean of the superlattice's two interfaces. For electrons it is the second layer's conduction edge less the first's, and for holes the first layer's valence edge less the second's.", "barriers_eV": {"HSE06": {"electrons": -0.471, "holes": -0.172}, "HSE06 with spin–orbit coupling": {"electrons": -0.471, "holes": -0.167}}, "alignment_as_calculated": "of type I, with both carriers in the second layer, though its smaller barrier is near enough to zero for the method's error to change the type", "first_layer": {"material": "GaN", "cell": "four atoms", "unstrained_a_by_Vegards_law_A": 3.182, "mean_strain_in_plane_percent": 0.0, "strain_along_growth_axis_percent": -0.0, "mean_tensile_stress_in_plane_GPa": 0.0, "mean_bond_lengths_A": {"Ga–N": 1.947}, "band_gap_eV": {"HSE06": 3.224, "HSE06 with spin–orbit coupling": 3.222}, "HSE06_valleys_above_conduction_edge_eV": {"Γ": [-0.0], "U": [2.18, 2.18, 2.18], "K": [3.11], "M": [3.15, 3.15, 3.15]}, "r2SCAN_splitting_of_top_two_valence_bands_eV": 0.004, "structure_before_relaxing": {"cell_A": [[5.181, 0.0, 0.0], [0.0, 3.182, 0.0], [0.0, -1.591, 2.756]], "symbols": ["Ga", "N", "Ga", "N"], "positions_A": [[1.295, 0.0, 1.837], [3.238, 0.0, 1.837], [3.886, 1.591, 0.919], [0.648, 1.591, 0.919]]}, "structure_after_relaxing": {"cell_A": [[5.181, 0.0, 0.0], [0.0, 3.182, 0.0], [0.0, -1.591, 2.756]], "symbols": ["Ga", "N", "Ga", "N"], "positions_A": [[1.291, 0.0, 1.837], [3.243, 0.0, 1.837], [3.881, 1.591, 0.919], [0.652, 1.591, 0.919]]}}, "second_layer": {"material": "In0.1875Ga0.8125N", "cell": "one special quasirandom structure of 32 atoms, and 6 random cells of 256 for its edges", "unstrained_a_by_Vegards_law_A": 3.25, "mean_strain_in_plane_percent": -1.99, "strain_along_growth_axis_percent": 1.54, "mean_tensile_stress_in_plane_GPa": -7.5, "mean_bond_lengths_A": {"Ga–N": 1.946, "In–N": 2.093}, "band_gap_eV": {"HSE06": 2.581, "HSE06 with spin–orbit coupling": 2.585}, "standard_errors_of_the_random_cells_mean_eV": {"valence_edge": 0.005, "conduction_edge": 0.003, "gap": 0.007}, "small_cells_HSE06_valleys_above_its_own_conduction_edge_eV": {"Γ": [0.0], "U": [2.44, 2.61, 2.44], "M": [3.14, 3.75, 3.14], "K": [3.59]}, "small_cells_r2SCAN_splitting_of_top_two_valence_bands_by_strain_and_its_low_symmetry_eV": 0.2, "small_cells_own_highest_level_above_the_valence_edge_eV": 0.087, "structure_before_relaxing": {"cell_A": [[10.362, 0.0, 0.0], [0.0, 6.364, 0.0], [0.0, -3.182, 5.698]], "symbols": ["In", "N", "Ga", "N", "Ga", "N", "Ga", "N", "In", "N", "Ga", "N", "Ga", "N", "In", "N", "Ga", "N", "Ga", "N", "Ga", "N", "Ga", "N", "Ga", "N", "Ga", "N", "Ga", "N", "Ga", "N"], "positions_A": [[1.295, 0.0, 1.899], [3.238, 0.0, 1.899], [3.886, 1.591, 0.95], [0.648, 1.591, 0.95], [1.295, -1.591, 4.748], [3.238, -1.591, 4.748], [3.886, 0.0, 3.798], [0.648, 0.0, 3.798], [1.295, 3.182, 1.899], [3.238, 3.182, 1.899], [3.886, 4.773, 0.95], [0.648, 4.773, 0.95], [1.295, 1.591, 4.748], [3.238, 1.591, 4.748], [3.886, 3.182, 3.798], [0.648, 3.182, 3.798], [6.476, 0.0, 1.899], [8.419, 0.0, 1.899], [9.067, 1.591, 0.95], [5.829, 1.591, 0.95], [6.476, -1.591, 4.748], [8.419, -1.591, 4.748], [9.067, 0.0, 3.798], [5.829, 0.0, 3.798], [6.476, 3.182, 1.899], [8.419, 3.182, 1.899], [9.067, 4.773, 0.95], [5.829, 4.773, 0.95], [6.476, 1.591, 4.748], [8.419, 1.591, 4.748], [9.067, 3.182, 3.798], [5.829, 3.182, 3.798]]}, "structure_after_relaxing": {"cell_A": [[10.362, 0.0, 0.0], [0.0, 6.364, 0.0], [0.0, -3.182, 5.716]], "symbols": ["In", "N", "Ga", "N", "Ga", "N", "Ga", "N", "In", "N", "Ga", "N", "Ga", "N", "In", "N", "Ga", "N", "Ga", "N", "Ga", "N", "Ga", "N", "Ga", "N", "Ga", "N", "Ga", "N", "Ga", "N"], "positions_A": [[1.305, -0.0, 1.92], [3.43, -0.001, 1.929], [3.95, 1.596, 0.924], [0.519, 1.573, 0.819], [1.236, -1.576, 4.79], [3.187, -1.497, 4.851], [3.897, 0.0, 3.844], [0.591, 0.0, 3.893], [1.245, 3.182, 1.899], [3.355, 3.181, 1.801], [3.95, 4.766, 0.923], [0.518, 4.791, 0.819], [1.236, 1.576, 4.79], [3.187, 1.497, 4.851], [3.895, 3.182, 3.818], [0.616, 3.182, 3.905], [6.457, 0.0, 1.919], [8.404, 0.0, 1.939], [8.984, 1.582, 0.93], [5.893, 1.591, 0.918], [6.501, -1.58, 4.762], [8.419, -1.583, 4.771], [9.024, 0.001, 3.817], [5.846, -0.0, 3.806], [6.508, 3.181, 1.895], [8.449, 3.182, 1.926], [8.984, 4.782, 0.931], [5.894, 4.772, 0.918], [6.502, 1.58, 4.761], [8.419, 1.585, 4.771], [9.024, 3.183, 3.825], [6.003, 3.182, 3.786]]}}, "superlattice_before_relaxing": {"cell_A": [[10.362, 0.0, 0.0], [0.0, 6.364, 0.0], [0.0, 0.0, 22.454]], "symbols": ["Ga", "N", "Ga", "N", "Ga", "N", "Ga", "N", "Ga", "N", "Ga", "N", "Ga", "N", "Ga", "N", "Ga", "N", "Ga", "N", "Ga", "N", "Ga", "N", "Ga", "N", "Ga", "N", "Ga", "N", "Ga", "N", "Ga", "N", "Ga", "N", "Ga", "N", "Ga", "N", "Ga", "N", "Ga", "N", "Ga", "N", "Ga", "N", "Ga", "N", "Ga", "N", "Ga", "N", "Ga", "N", "Ga", "N", "Ga", "N", "Ga", "N", "Ga", "N", "In", "N", "Ga", "N", "Ga", "N", "Ga", "N", "In", "N", "Ga", "N", "Ga", "N", "In", "N", "Ga", "N", "Ga", "N", "Ga", "N", "Ga", "N", "Ga", "N", "Ga", "N", "Ga", "N", "Ga", "N", "In", "N", "Ga", "N", "Ga", "N", "Ga", "N", "In", "N", "Ga", "N", "Ga", "N", "In", "N", "Ga", "N", "Ga", "N", "Ga", "N", "Ga", "N", "Ga", "N", "Ga", "N", "Ga", "N", "Ga", "N"], "positions_A": [[1.291, 0.0, 1.837], [3.243, -0.0, 1.837], [3.881, 1.591, 0.919], [0.652, 1.591, 0.919], [1.291, 4.773, 4.593], [3.243, 4.773, 4.593], [3.881, 6.364, 3.674], [0.652, 0.0, 3.674], [1.291, 3.182, 7.348], [3.243, 3.182, 7.348], [3.881, 4.773, 6.43], [0.652, 4.773, 6.43], [1.291, 1.591, 10.104], [3.243, 1.591, 10.104], [3.881, 3.182, 9.185], [0.652, 3.182, 9.186], [1.291, 3.182, 1.837], [3.243, 3.182, 1.837], [3.881, 4.773, 0.919], [0.652, 4.773, 0.919], [1.291, 1.591, 4.593], [3.243, 1.591, 4.593], [3.881, 3.182, 3.674], [0.652, 3.182, 3.674], [1.291, 0.0, 7.348], [3.243, -0.0, 7.348], [3.881, 1.591, 6.43], [0.652, 1.591, 6.43], [1.291, 4.773, 10.104], [3.243, 4.773, 10.104], [3.881, 6.364, 9.185], [0.652, -0.0, 9.186], [6.472, 0.0, 1.837], [8.424, -0.0, 1.837], [9.062, 1.591, 0.919], [5.833, 1.591, 0.919], [6.472, 4.773, 4.593], [8.424, 4.773, 4.593], [9.062, 6.364, 3.674], [5.833, 0.0, 3.674], [6.472, 3.182, 7.348], [8.424, 3.182, 7.348], [9.062, 4.773, 6.43], [5.833, 4.773, 6.43], [6.472, 1.591, 10.104], [8.424, 1.591, 10.104], [9.062, 3.182, 9.185], [5.833, 3.182, 9.186], [6.472, 3.182, 1.837], [8.424, 3.182, 1.837], [9.062, 4.773, 0.919], [5.833, 4.773, 0.919], [6.472, 1.591, 4.593], [8.424, 1.591, 4.593], [9.062, 3.182, 3.674], [5.833, 3.182, 3.674], [6.472, 0.0, 7.348], [8.424, -0.0, 7.348], [9.062, 1.591, 6.43], [5.833, 1.591, 6.43], [6.472, 4.773, 10.104], [8.424, 4.773, 10.104], [9.062, 6.364, 9.185], [5.833, -0.0, 9.186], [1.305, 6.364, 12.942], [3.43, 6.363, 12.952], [3.95, 1.596, 11.946], [0.519, 1.573, 11.841], [1.236, 4.788, 15.812], [3.187, 4.867, 15.873], [3.897, 0.0, 14.866], [0.591, 0.0, 14.915], [1.245, 3.182, 12.921], [3.355, 3.181, 12.824], [3.95, 4.766, 11.946], [0.518, 4.791, 11.841], [1.236, 1.576, 15.812], [3.187, 1.497, 15.873], [3.895, 3.182, 14.84], [0.616, 3.182, 14.928], [6.457, 0.0, 12.942], [8.404, 0.0, 12.961], [8.984, 1.582, 11.953], [5.893, 1.591, 11.941], [6.501, 4.784, 15.784], [8.419, 4.781, 15.794], [9.024, 0.001, 14.84], [5.846, 6.364, 14.828], [6.508, 3.181, 12.918], [8.449, 3.182, 12.949], [8.984, 4.782, 11.953], [5.894, 4.772, 11.941], [6.502, 1.58, 15.784], [8.419, 1.585, 15.794], [9.024, 3.183, 14.848], [6.003, 3.182, 14.809], [1.305, 3.182, 18.658], [3.43, 3.181, 18.668], [3.95, 4.778, 17.662], [0.519, 4.755, 17.557], [1.236, 1.606, 21.528], [3.187, 1.685, 21.589], [3.897, 3.182, 20.582], [0.591, 3.182, 20.631], [1.245, 0.0, 18.637], [3.355, 6.363, 18.54], [3.95, 1.584, 17.662], [0.518, 1.609, 17.557], [1.236, 4.758, 21.528], [3.187, 4.679, 21.589], [3.895, 6.364, 20.556], [0.616, 0.0, 20.644], [6.457, 3.182, 18.657], [8.404, 3.182, 18.677], [8.984, 4.764, 17.669], [5.893, 4.773, 17.656], [6.501, 1.602, 21.5], [8.419, 1.599, 21.509], [9.024, 3.183, 20.555], [5.846, 3.182, 20.544], [6.508, 6.363, 18.634], [8.449, 6.364, 18.664], [8.984, 1.6, 17.669], [5.894, 1.59, 17.656], [6.502, 4.762, 21.499], [8.419, 4.767, 21.509], [9.024, 0.001, 20.563], [6.003, 0.0, 20.525]]}, "superlattice_after_relaxing": {"cell_A": [[10.362, 0.0, 0.0], [0.0, 6.364, 0.0], [0.0, 0.0, 22.454]], "symbols": ["Ga", "N", "Ga", "N", "Ga", "N", "Ga", "N", "Ga", "N", "Ga", "N", "Ga", "N", "Ga", "N", "Ga", "N", "Ga", "N", "Ga", "N", "Ga", "N", "Ga", "N", "Ga", "N", "Ga", "N", "Ga", "N", "Ga", "N", "Ga", "N", "Ga", "N", "Ga", "N", "Ga", "N", "Ga", "N", "Ga", "N", "Ga", "N", "Ga", "N", "Ga", "N", "Ga", "N", "Ga", "N", "Ga", "N", "Ga", "N", "Ga", "N", "Ga", "N", "In", "N", "Ga", "N", "Ga", "N", "Ga", "N", "In", "N", "Ga", "N", "Ga", "N", "In", "N", "Ga", "N", "Ga", "N", "Ga", "N", "Ga", "N", "Ga", "N", "Ga", "N", "Ga", "N", "Ga", "N", "In", "N", "Ga", "N", "Ga", "N", "Ga", "N", "In", "N", "Ga", "N", "Ga", "N", "In", "N", "Ga", "N", "Ga", "N", "Ga", "N", "Ga", "N", "Ga", "N", "Ga", "N", "Ga", "N", "Ga", "N"], "positions_A": [[1.287, -0.0, 1.846], [3.243, 0.0, 1.82], [3.872, 1.612, 0.919], [0.636, 1.594, 0.958], [1.287, 4.773, 4.585], [3.241, 4.776, 4.593], [3.879, 6.364, 3.666], [0.647, -0.0, 3.674], [1.287, 3.182, 7.32], [3.242, 3.182, 7.354], [3.882, 4.773, 6.43], [0.645, 4.772, 6.41], [1.28, 1.586, 10.049], [3.244, 1.577, 10.121], [3.871, 3.182, 9.201], [0.651, 3.182, 9.141], [1.286, 3.182, 1.859], [3.238, 3.182, 1.865], [3.872, 4.752, 0.919], [0.636, 4.77, 0.958], [1.287, 1.591, 4.585], [3.241, 1.588, 4.593], [3.882, 3.182, 3.686], [0.642, 3.182, 3.682], [1.286, -0.0, 7.315], [3.24, 0.0, 7.342], [3.882, 1.591, 6.43], [0.645, 1.592, 6.41], [1.28, 4.778, 10.049], [3.244, 4.787, 10.121], [3.876, 6.364, 9.178], [0.646, -0.0, 9.13], [6.461, 0.0, 1.803], [8.412, 0.0, 1.814], [9.053, 1.593, 0.899], [5.828, 1.592, 0.865], [6.469, 4.774, 4.583], [8.418, 4.774, 4.585], [9.055, 6.364, 3.66], [5.831, -0.0, 3.65], [6.466, 3.182, 7.36], [8.418, 3.182, 7.355], [9.055, 4.773, 6.427], [5.833, 4.772, 6.427], [6.469, 1.589, 10.126], [8.404, 1.59, 10.116], [9.06, 3.182, 9.199], [5.822, 3.182, 9.206], [6.463, 3.182, 1.808], [8.412, 3.182, 1.82], [9.053, 4.771, 0.899], [5.828, 4.772, 0.865], [6.469, 1.59, 4.583], [8.418, 1.59, 4.585], [9.054, 3.182, 3.664], [5.833, 3.182, 3.655], [6.468, -0.0, 7.355], [8.418, 0.0, 7.351], [9.055, 1.591, 6.427], [5.833, 1.592, 6.427], [6.469, 4.775, 10.126], [8.404, 4.774, 10.116], [9.058, 6.364, 9.193], [5.825, -0.0, 9.2], [1.3, 6.364, 12.932], [3.423, 6.364, 12.968], [3.955, 1.575, 11.943], [0.534, 1.57, 11.798], [1.245, 4.788, 15.821], [3.194, 4.861, 15.87], [3.9, -0.0, 14.874], [0.6, -0.0, 14.918], [1.239, 3.182, 12.899], [3.349, 3.182, 12.783], [3.955, 4.789, 11.943], [0.534, 4.794, 11.798], [1.245, 1.576, 15.821], [3.194, 1.503, 15.87], [3.888, 3.182, 14.812], [0.63, 3.182, 14.924], [6.469, -0.0, 12.978], [8.42, 0.0, 12.984], [8.995, 1.579, 11.972], [5.897, 1.59, 11.997], [6.504, 4.781, 15.796], [8.425, 4.778, 15.802], [9.034, 0.0, 14.855], [5.85, 6.364, 14.852], [6.519, 3.182, 12.948], [8.466, 3.182, 12.967], [8.995, 4.785, 11.972], [5.897, 4.774, 11.997], [6.504, 1.583, 15.796], [8.425, 1.586, 15.802], [9.037, 3.182, 14.859], [5.999, 3.182, 14.828], [1.304, 3.182, 18.693], [3.427, 3.182, 18.66], [3.948, 4.779, 17.661], [0.533, 4.757, 17.577], [1.246, 1.611, 21.583], [3.185, 1.699, 21.566], [3.907, 3.182, 20.564], [0.587, 3.182, 20.682], [1.247, -0.0, 18.679], [3.356, 6.364, 18.547], [3.948, 1.585, 17.661], [0.533, 1.607, 17.577], [1.246, 4.753, 21.583], [3.185, 4.665, 21.566], [3.905, 6.364, 20.567], [0.617, -0.0, 20.706], [6.463, 3.182, 18.648], [8.413, 3.182, 18.67], [8.996, 4.765, 17.67], [5.894, 4.774, 17.661], [6.504, 1.603, 21.48], [8.435, 1.599, 21.499], [9.025, 3.182, 20.543], [5.857, 3.182, 20.524], [6.513, 6.364, 18.626], [8.458, 6.364, 18.663], [8.996, 1.599, 17.67], [5.894, 1.59, 17.661], [6.504, 4.761, 21.48], [8.435, 4.765, 21.499], [9.025, 0.0, 20.559], [6.014, -0.0, 20.51]]}, "run_times": ["r²SCAN+rVV10 relaxation of the 32-atom cell in our DFT code (32 atoms): 20 s on 16 vCPUs (AMD EPYC).", "HSE06 levels of the 32-atom cell in our DFT code (32 atoms): 41 s on 16 vCPUs (AMD EPYC).", "r²SCAN+rVV10 relaxation of a random cell of 256 atoms in our DFT code, 6 runs (256 atoms): 172 to 393 s each on 32 vCPUs (AMD EPYC, Intel Xeon).", "HSE06 levels of a random cell of 256 atoms in our DFT code, 6 runs (256 atoms): 13 to 18 s each on one H200."]}